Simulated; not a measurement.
{"formula": "HfP2Se6", "space_group": "Fdd2", "property": "refractive index and optical absorption", "method": {"name": "r²SCAN+rVV10 by independent particles, moved to HSE06's gap, without excitons, local fields, phonons or spin–orbit coupling", "program": "dft", "known_error": "In our tests on 54 crystals with direct gaps over 1.2 eV, it missed the refractive index measured below the gap by 3% on average, while Abbe numbers were about a quarter too high, and absorption near the edge was often only half the measured."}, "notes": ["The onsets share the error of HSE06's gap. In our tests on 150 semiconductors to which it gave 1 to 4 eV, HSE06 missed the measured gap by 0.3 eV on average, and was up to about 1 eV too narrow in ionic ones.", "Coordinates of k are in the reciprocal axes of the conventional cell.", "The remaining notes are on the crystal's structure and ground state.", "The gap in r²SCAN+rVV10 is typically 20 to 30% too narrow, by our tests."], "structure": {"cell": {"a": 7.989, "b": 11.564, "c": 22.62}, "sites": [["Hf", "8a", 0, 0, 0], ["P", "16b", 0.1089, 0.0601, 0.1619], ["Se", "16b", 0.0023, 0.2337, 0.1708], ["Se", "16b", 0.0117, 0.23, 0.989], ["Se", "16b", 0.0061, 0.2707, 0.3298]], "relaxed_in": "r²SCAN+rVV10", "starting_structure": "a guess, made by putting other elements into another crystal's structure, and relaxing or resizing it with learned potentials"}, "values": {"refractive_index_at_long_wavelengths": 2.55, "electronic_permittivity": 6.49, "refractive_index_at_589_nm": 2.81, "refractive_index_at_589_nm_by_polarisation": {"along a": 2.63, "along b": 2.77, "along c": 3.01}, "birefringence_at_long_wavelengths": 0.269, "birefringence_at_589_nm": 0.385, "abbe_number": null, "onset_of_direct_absorption_at_1_per_μm_eV": 2.65, "onset_above_band_gap_eV": 0.08, "onset_of_direct_absorption_at_10_per_μm_eV": 2.95, "direct_absorption_at_589_nm_per_μm": 0, "efficiency_of_an_ideal_solar_cell_0.5_μm_thick_by_direct_absorption_percent": 9.3}, "ground_state": {"method": "r²SCAN+rVV10", "program": "dft", "energy_above_hull_meV_per_atom": 0, "magnetic_order": "none"}, "notes_on_the_results": {"notes": ["Every transition is moved up by 0.56 eV, which makes the least direct gap 2.65 eV, as in HSE06. The band gap in HSE06 is 2.57 eV, and without phonons nothing is absorbed between the two.", "The transition across r²SCAN+rVV10's least direct gap, at a point near k = (0.49, 0, 0), is weak: its Kane energy 2|p|²/m is 0.65 eV, as a mean over polarisations (0.24 along a, 0.00 along b and 1.7 along c). The first transition at that point whose mean Kane energy is 1 eV or more lies 0.70 eV higher.", "The polarisations' onsets lie close together: their spread, from where one reaches 1 per μm to where all do, is 0.04 eV.", "Up to 10 eV, the mean ε₂, smoothed by 0.1 eV, has peaks of 8.0 at 3.6 eV, 6.5 at 6.3 eV, 6.9 at 7.1 eV and 7.4 at 8.1 eV.", "The mean index rises by 0.3291 from 656 to 486 nm, for an Abbe number of 5.5, which doesn't count, since the crystal absorbs at or near those wavelengths.", "Sunlight (AM1.5G) offers 5.4 mA/cm² above the band gap of 2.57 eV, of which a film 500 nm thick on a mirror, with no reflection at its front, absorbs 4.5 by direct transitions. With only the radiative loss of a perfect absorber with that gap, a film's efficiency would be 9.3%."]}, "run_times": {"this_property": ["HSE06 single point with band energies (18 atoms, 25 k-points, bands at 7 k-points): 79 s on 16 vCPUs (AMD EPYC).", "r²SCAN+rVV10 single point with independent-particle optics (18 atoms, 32 k-points, 234 bands, k·p interpolation between the k-points): 2.8 min on 4 vCPUs (AMD EPYC).", "r²SCAN+rVV10 single point with independent-particle optics (18 atoms, 32 k-points, 1 k-point for the optics, 44 empty bands): 98 s on 4 vCPUs (AMD EPYC).", "Together these used 39 vCPU-minutes."]}}